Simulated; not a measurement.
{"formula": "BaGe2As2", "space_group": "P4_2mc", "property": "electronic permittivity and Born charges", "method": {"name": "HSE06 perturbation theory, with the ions held, on the structure from r²SCAN+rVV10", "program": "dft", "known_error": "In our tests of HSE06 on 19 crystals without moments, the electronic permittivity was typically 2% from the measured one, and at worst 35% too low."}, "notes": ["The structure's stability wasn't tested in HSE06."], "caution": "Some of these results are doubtful; see the notes after them.", "structure": {"cell": {"a": 7.815, "c": 8.663}, "sites": [["Ba", "2a", 0, 0, 0], ["Ba", "2c", 0, 0.5, 0.023], ["Ge", "4e", 0.1633, 0.5, 0.6076], ["Ge", "4e", 0.3346, 0.5, 0.3673], ["As", "8f", 0.2307, 0.2457, 0.7555]], "relaxed_in": "r²SCAN+rVV10", "starting_structure": "a measured one from the Crystallography Open Database"}, "values": {"electronic_permittivity": null, "refractive_index": null, "principal_refractive_indices": null, "birefringence": null, "reflectance_below_the_gap": null, "electronic_polarisability_Å3_per_formula_unit": null, "electronic_permittivity_tensor": null, "born_charges_e": null}, "ground_state": {"method": "r²SCAN+rVV10", "program": "dft", "energy_above_hull_meV_per_atom": 0, "magnetic_order": "none"}, "notes_on_the_results": {"notes": ["The numbers that follow are only as calculated, and are too unsure to count as results. The response to a field didn't converge with the k-points of our usual mesh, and no finer one was run.", "Electronic permittivity ε∞, with the ions held: 11.42 in the plane of a and b and 10.55 along c, with a mean of 11.13. Well below the gap and above the vibrations, the mean gives a refractive index of 3.336, and the birefringence is 0.131, with the lower index for a field along c.", "Born charges in e, as means over directions: Ba1 +3.42 (principal values +2.94, +3.47 and +3.86), Ba2 +2.89 (principal values +1.92, +3.23 and +3.51), Ge1 +0.94 (principal values +0.65, +1.01 and +1.16), Ge2 +1.06 (principal values +0.26, +0.93 and +1.98), As −2.58 (principal values −3.11, −2.67 and −1.95).", "Where the gap without exact exchange is narrow or closed, as it is here, HSE06's electronic permittivity can be far off.", "The remaining notes are on the crystal's structure and ground state.", "In r²SCAN+rVV10, a gap as narrow as this crystal's is often half the real one, or less."]}, "run_times": {"this_property": ["HSE06 single point (20 atoms, 3×3×3 k-mesh): 43 s on 16 vCPUs (AMD EPYC).", "HSE06 DFPT permittivity and Born charges with their ground state (20 atoms, 3×3×3 k-mesh): 20 min on 32 vCPUs (AMD EPYC).", "Together these used 11 vCPU-hours."]}}